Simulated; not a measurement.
{"formula": "K3Ta3O6(BO3)2", "space_group": "P-62m", "property": "surface energy and band edges", "of": {"face": "(0 0 0 1)", "terminations": ["Ta3O9B2, with K3O3 at 1.95 Å beneath it as cut", "K3O3, with Ta3O9B2 at 1.95 Å beneath it as cut"]}, "method": {"name": "r²SCAN on a slab", "program": "dft"}, "notes": ["The cut breaks 22.3 K–O (2.78 to 3.14 Å) and 4.5 Ta–O (1.96 Å) bonds per nm², for the two new faces together.", "The slab's two sides differ, so its energy and stress are their means, and any pair of numbers is in the order of the terminations.", "The slab is bare and stoichiometric. A learned potential (PET-OMat) chose its cut.", "The values leave out spin–orbit coupling.", "The remaining notes are on the crystal's structure and ground state.", "In a wide-gap oxide of Ti, V, Nb, Ta, Mo or W, the gap in r²SCAN is typically 0 to 15% below the measured edge of absorption, by our tests."], "caution": "Some of these results are doubtful; see the notes after them.", "structure": {"cell": {"a": 8.804, "c": 3.904}, "sites": [["K", "3f", 0.4045, 0, 0], ["Ta", "3g", 0.7537, 0, 0.5], ["B", "2d", "1/3", "2/3", 0.5], ["O", "3f", 0.7367, 0, 0], ["O", "3g", 0.1802, 0, 0.5], ["O", "6k", 0.1879, 0.6846, 0.5]], "relaxed_in": "r²SCAN", "starting_structure": "a measured one from the Crystallography Open Database", "slab": {"atoms": 100, "thickness_A": 19.5, "surface_cell": {"a": 8.8, "b": 8.8, "gamma": 120.0}}}, "values": {"mean_surface_energy_J_per_m2": null, "ionisation_energy_eV": null, "electron_affinity_eV": null}, "ground_state": {"method": "r²SCAN", "program": "dft", "energy_above_hull_meV_per_atom": 0, "magnetic_order": "none"}, "notes_on_the_results": {"notes": ["As cut, the slab has an electric field inside, from a polar cut or from charge that passes between its sides, and it wasn't relaxed. Another termination of this face needn't have one. Such a field tilts a slab's levels, and makes its energy depend on its thickness. So its figures are unreliable, and none is given as a value."], "on_the_method": {"known_error": "None applies, since it gives no value."}}, "run_times": {"this_property": ["The learned potential PET-OMat, first guess at the structure, which DFT may not use (20 atoms): 8 s on 4 vCPUs (Intel Xeon).", "The learned potential PET-OMat, screening and relaxations of candidate slabs, 4 runs (at most 128 atoms): from 2.6 min (1 face) to 11 min (9 faces) on 16 vCPUs, summing to 28 min.", "r²SCAN single point, 16 runs: from 16 s (20 atoms, 833 k-points) to 5.0 min (100 atoms, 42 k-points, cell with vacuum) on 16 vCPUs, summing to 27 min.", "r²SCAN single point, 2 runs: 16 s (20 atoms, 72 k-points) and 31 s (40 atoms, 8 k-points, cell with vacuum) on 4 vCPUs (Intel Xeon).", "r²SCAN single point, 3 runs (20 atoms): from 8 s to 60 s (both of those: 63 k-points) on 4 vCPUs, summing to 88 s.", "r²SCAN relaxation in a fixed cell, 5 runs (cell with vacuum): from 29 s (40 atoms, 10 k-points, 8 steps) to 2.8 min (100 atoms, 30 k-points, 9 steps) on 16 vCPUs (AMD EPYC), summing to 5.5 min.", "r²SCAN single point with band energies (60 atoms, 18 k-points, bands at 26 k-points, cell with vacuum): 60 s on 16 vCPUs (Intel Xeon).", "r²SCAN single point with band energies, 2 runs (20 atoms, bands at 1 k-point): 13 s (45 k-points) and 16 s (54 k-points) on 4 vCPUs (Intel Xeon).", "HSE06 single point with band energies (20 atoms, 45 k-points, bands at 1 k-point): 24 s on 16 vCPUs (AMD EPYC).", "HSE06 single point, 2 runs (cell with vacuum): 80 s (40 atoms, 8 k-points) and 4.5 min (60 atoms, 12 k-points) on 16 vCPUs (AMD EPYC).", "Together these used 18 vCPU-hours.", "These runs were for 5 cuts of its faces together."]}}